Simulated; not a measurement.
{"material": "amorphous Y₀.₆Be₀.₄O₁.₃ on GaN", "family": "amorphous insulators on GaN and silicon carbide", "design": {"channel": "GaN", "host": "Y", "guest": "Be", "share": 0.4, "nitrogen": 0}, "what": "one cell of amorphous Y₀.₆Be₀.₄O₁.₃", "formula": "Be20Y30O65", "method": "Quenched from the melt with the learned potential PET-MAD, which also gave the vibrations, and relaxed with its cell in r²SCAN (our DFT code). The gap with vibrations is from one snapshot, so its difference from the gap at rest is noisy. A gap is at Γ. It passes over one filled level for every 20 anions, and up to as many empty ones that are spread over fewer than ten atoms. The optical permittivity is from r²SCAN in VASP.", "check_against_measurements": {"summary": "Barriers for holes were compared with 18 photoemission values from three groups, mostly of simple oxides on GaN. A change of insulator within one group's values was 0.63 eV off, against 1.03 eV for predicting no change, but among the metal oxides alone it was hardly better than predicting no change. Barriers for electrons failed the same check (1.6 eV off, no better than no change), and oxynitrides, the interface's own dipole and the other properties are unchecked.", "properties": {"barrier for holes": {"bar": "missed, with an error in a change of 0.63 eV, where 0.5 was allowed and predicting no change gives 1.03", "least_change_taken_as_resolved": "0.65 eV"}}, "failed": {"barrier for electrons": "an error in a change of 1.63 eV, against a bar of 0.50 and 1.60 for predicting no change"}}, "known_limit": "Against 12 measured cases on GaN and SiC, ten of this method's conduction edges were within about 0.8 eV, as often high as low. MgO's was about 3 eV too low, and that of an oxide of Al and Ti 1.5 eV too high. So a change in the barrier for electrons between insulators was no better than predicting none.", "caveats": ["By our own rule, a cell is partly crystallised if its cations' strongest Bragg peak is over half a perfect crystal's. Glassy ones have 0.15 to 0.4 of it, and some lie between.", "The hybrid's gaps of these glasses can miss those of real films by about 2 eV either way. Silica's is 9.9 eV against a measured 8.9 (Afanas'ev and Stesmans, 2000), and MgO's barriers on GaN are 2.3 eV for holes and 0.1 for electrons, against a measured 1.2 and 2.8 (Supardan and colleagues, 2019)."], "quench_ps": 14.7, "partly_crystallised": false, "density_g_cm3": 4.426, "optical_permittivity_zz": 3.506, "gap_ev": {"r2scan": 4.497, "hse06": 5.5, "dielectric_dependent_pbe0": 6.555, "dielectric_dependent_pbe0_with_vibrations": 6.358}, "cations": {"Be": {"anions_around": 3.4, "median_bond_angstrom": 1.576}, "Y": {"anions_around": 6.333, "median_bond_angstrom": 2.297}}, "largest_force_left_ev_angstrom": 0.056, "structure_from_learned_potential": {"lattice_angstrom": [[11.347, 0.0, 0.0], [0.0, 11.347, 0.0], [0.0, 0.0, 11.347]], "sites_fractional": [["O", 0.272, 0.5286, 0.2764], ["O", 0.0664, 0.2279, 0.1797], ["O", 0.5725, 0.3753, 0.509], ["O", 0.2945, 0.129, 0.0316], ["Be", 0.1065, 0.2223, 0.7768], ["O", 0.3744, 0.3056, 0.6405], ["O", 0.2545, 0.7052, 0.8915], ["Be", 0.0858, 0.8823, 0.0679], ["Y", 0.027, 0.4454, 0.8731], ["Be", 0.437, 0.8822, 0.5216], ["O", 0.8783, 0.7091, 0.2928], ["Be", 0.7489, 0.2861, 0.7763], ["Y", 0.9398, 0.3156, 0.3094], ["Y", 0.9904, 0.8769, 0.2844], ["Be", 0.9159, 0.1026, 0.7186], ["O", 0.6328, 0.6762, 0.6791], ["Be", 0.3778, 0.4196, 0.3037], ["Y", 0.8826, 0.8661, 0.9128], ["Be", 0.5164, 0.9148, 0.1443], ["Be", 0.6765, 0.7174, 0.5624], ["O", 0.1277, 0.445, 0.4557], ["O", 0.5096, 0.9939, 0.5449], ["O", 0.2541, 0.0019, 0.5894], ["O", 0.0886, 0.3394, 0.7004], ["Y", 0.397, 0.1146, 0.6722], ["Y", 0.2307, 0.4447, 0.6323], ["O", 0.4181, 0.7828, 0.6112], ["O", 0.9687, 0.812, 0.0868], ["O", 0.2118, 0.1149, 0.3376], ["O", 0.3144, 0.3009, 0.2513], ["O", 0.3863, 0.8988, 0.1864], ["Be", 0.4294, 0.3247, 0.5084], ["O", 0.7787, 0.7149, 0.9731], ["Y", 0.7213, 0.802, 0.3447], ["Y", 0.9077, 0.6208, 0.1031], ["O", 0.2759, 0.6155, 0.5124], ["Y", 0.3844, 0.5583, 0.9325], ["Y", 0.7125, 0.3647, 0.0554], ["O", 0.7642, 0.299, 0.2403], ["O", 0.512, 0.0359, 0.312], ["O", 0.3716, 0.8539, 0.4022], ["O", 0.5865, 0.1958, 0.6652], ["O", 0.3675, 0.4326, 0.4468], ["O", 0.7031, 0.2542, 0.897], ["Be", 0.3168, 0.2015, 0.3462], ["Y", 0.4673, 0.5954, 0.5699], ["O", 0.9969, 0.662, 0.5631], ["Y", 0.1701, 0.413, 0.1546], ["O", 0.8253, 0.0371, 0.9933], ["O", 0.9115, 0.7228, 0.7723], ["Y", 0.5031, 0.8231, 0.7827], ["Y", 0.0, 0.1177, 0.0231], ["Y", 0.6962, 0.0323, 0.6211], ["Y", 0.1724, 0.9756, 0.7672], ["O", 0.2884, 0.4018, 0.0078], ["Y", 0.6701, 0.4628, 0.3584], ["O", 0.5348, 0.4306, 0.0058], ["O", 0.0919, 0.5796, 0.0199], ["O", 0.0474, 0.1127, 0.6979], ["O", 0.1333, 0.742, 0.339], ["Be", 0.1399, 0.116, 0.2234], ["Be", 0.25, 0.51, 0.4165], ["O", 0.0811, 0.9506, 0.9412], ["Be", 0.9931, 0.6165, 0.6962], ["O", 0.2359, 0.167, 0.7983], ["O", 0.7436, 0.8364, 0.5392], ["O", 0.1391, 0.8015, 0.7005], ["O", 0.1969, 0.7923, 0.087], ["O", 0.8182, 0.9686, 0.3083], ["O", 0.8539, 0.4488, 0.4338], ["O", 0.3568, 0.9544, 0.8201], ["Y", 0.2104, 0.7992, 0.5187], ["O", 0.5037, 0.4236, 0.2448], ["Be", 0.5285, 0.5123, 0.1431], ["Y", 0.3021, 0.722, 0.2414], ["Y", 0.5216, 0.3505, 0.7749], ["Y", 0.6903, 0.111, 0.2664], ["O", 0.4417, 0.6254, 0.12], ["O", 0.8689, 0.9762, 0.7275], ["Be", 0.5138, 0.095, 0.4378], ["Y", 0.1078, 0.0985, 0.5031], ["O", 0.0353, 0.2526, 0.9005], ["Be", 0.1783, 0.6963, 0.778], ["O", 0.8284, 0.205, 0.6969], ["Be", 0.1697, 0.6894, 0.9987], ["O", 0.963, 0.2169, 0.4668], ["O", 0.6743, 0.5515, 0.1633], ["O", 0.451, 0.2005, 0.8815], ["Be", 0.615, 0.2522, 0.5432], ["Y", 0.6341, 0.0806, 0.9396], ["O", 0.5988, 0.1791, 0.1064], ["Be", 0.3176, 0.1723, 0.9037], ["O", 0.1253, 0.576, 0.75], ["O", 0.0383, 0.9229, 0.476], ["Y", 0.0075, 0.5869, 0.392], ["O", 0.6312, 0.6467, 0.449], ["O", 0.5203, 0.9192, 0.008], ["Y", 0.3182, 0.9414, 0.0113], ["O", 0.7037, 0.4088, 0.736], ["Y", 0.9159, 0.3553, 0.5985], ["O", 0.9145, 0.504, 0.7253], ["O", 0.5356, 0.6742, 0.894], ["O", 0.9941, 0.4809, 0.2203], ["Y", 0.9278, 0.8311, 0.6117], ["Y", 0.7588, 0.5888, 0.8082], ["Be", 0.414, 0.9443, 0.3103], ["O", 0.0932, 0.9981, 0.1649], ["O", 0.652, 0.1549, 0.4538], ["O", 0.8536, 0.4761, 0.9713], ["Y", 0.4266, 0.2751, 0.0873], ["O", 0.6149, 0.8468, 0.2012], ["O", 0.6266, 0.9654, 0.7816], ["O", 0.4056, 0.5137, 0.7382], ["O", 0.4113, 0.1945, 0.4482], ["Y", 0.61, 0.7165, 0.0601]]}, "structure_after_r2scan": {"lattice_angstrom": [[11.319, 0.219, -0.258], [0.219, 11.178, 0.027], [-0.258, 0.027, 11.537]], "sites_fractional": [["O", 0.2737, 0.5303, 0.2745], ["O", 0.0649, 0.2345, 0.1723], ["O", 0.5801, 0.3733, 0.5112], ["O", 0.2986, 0.1224, 0.0229], ["Be", 0.1104, 0.2238, 0.7679], ["O", 0.3765, 0.3133, 0.6357], ["O", 0.2386, 0.7161, 0.8948], ["Be", 0.0846, 0.8864, 0.0664], ["Y", 0.0318, 0.4429, 0.8742], ["Be", 0.4386, 0.879, 0.5229], ["O", 0.8787, 0.7136, 0.2865], ["Be", 0.7477, 0.2911, 0.7801], ["Y", 0.9438, 0.3212, 0.3069], ["Y", 0.9876, 0.8782, 0.2769], ["Be", 0.9203, 0.1104, 0.7136], ["O", 0.6323, 0.6784, 0.6769], ["Be", 0.3817, 0.4188, 0.2996], ["Y", 0.8689, 0.8702, 0.9042], ["Be", 0.5149, 0.912, 0.1482], ["Be", 0.6776, 0.7171, 0.5624], ["O", 0.1367, 0.4421, 0.4497], ["O", 0.5116, 0.9875, 0.5567], ["O", 0.2543, 0.9994, 0.5899], ["O", 0.0915, 0.3442, 0.6951], ["Y", 0.3929, 0.1185, 0.6655], ["Y", 0.228, 0.453, 0.6336], ["O", 0.4153, 0.7795, 0.6093], ["O", 0.9686, 0.8156, 0.0788], ["O", 0.2078, 0.1198, 0.3384], ["O", 0.3185, 0.2973, 0.2492], ["O", 0.3855, 0.9057, 0.1879], ["Be", 0.433, 0.325, 0.5082], ["O", 0.7732, 0.7166, 0.9697], ["Y", 0.7225, 0.8043, 0.35], ["Y", 0.9095, 0.6239, 0.0997], ["O", 0.2771, 0.612, 0.5136], ["Y", 0.3761, 0.5623, 0.9317], ["Y", 0.7122, 0.3642, 0.0567], ["O", 0.7639, 0.3021, 0.2444], ["O", 0.5188, 0.0303, 0.3237], ["O", 0.3745, 0.855, 0.4019], ["O", 0.5854, 0.1923, 0.6733], ["O", 0.3788, 0.4337, 0.4381], ["O", 0.701, 0.2539, 0.8971], ["Be", 0.316, 0.2013, 0.3481], ["Y", 0.4732, 0.5869, 0.5746], ["O", 0.9824, 0.6477, 0.5656], ["Y", 0.1688, 0.418, 0.1539], ["O", 0.8291, 0.0425, 0.9901], ["O", 0.9109, 0.7225, 0.7718], ["Y", 0.5093, 0.8221, 0.7771], ["Y", 0.002, 0.1214, 0.0154], ["Y", 0.6976, 0.0255, 0.6355], ["Y", 0.1733, 0.9752, 0.7655], ["O", 0.2803, 0.4049, 0.0048], ["Y", 0.6684, 0.4637, 0.3564], ["O", 0.5278, 0.4277, 0.0044], ["O", 0.0895, 0.5803, 0.0213], ["O", 0.0496, 0.1178, 0.6866], ["O", 0.1349, 0.7433, 0.3396], ["Be", 0.1365, 0.1186, 0.2221], ["Be", 0.2564, 0.508, 0.4146], ["O", 0.0892, 0.9538, 0.94], ["Be", 0.9823, 0.6113, 0.7], ["O", 0.2415, 0.1668, 0.7897], ["O", 0.7448, 0.8359, 0.5435], ["O", 0.1346, 0.8023, 0.6905], ["O", 0.1959, 0.7913, 0.0922], ["O", 0.8139, 0.9697, 0.3062], ["O", 0.8566, 0.4543, 0.4278], ["O", 0.3617, 0.9528, 0.82], ["Y", 0.217, 0.8021, 0.5162], ["O", 0.5034, 0.422, 0.2393], ["Be", 0.5254, 0.5111, 0.1388], ["Y", 0.3042, 0.724, 0.2434], ["Y", 0.5184, 0.3489, 0.786], ["Y", 0.6884, 0.1193, 0.2793], ["O", 0.4371, 0.6281, 0.114], ["O", 0.8797, 0.9812, 0.724], ["Be", 0.5185, 0.0895, 0.4477], ["Y", 0.1054, 0.0959, 0.4978], ["O", 0.0401, 0.2481, 0.8878], ["Be", 0.1667, 0.7, 0.7789], ["O", 0.8282, 0.2158, 0.6965], ["Be", 0.1608, 0.6934, 0.0013], ["O", 0.9599, 0.2201, 0.4624], ["O", 0.6704, 0.5457, 0.1593], ["O", 0.4545, 0.1949, 0.8841], ["Be", 0.6196, 0.2487, 0.5545], ["Y", 0.6319, 0.08, 0.946], ["O", 0.601, 0.1781, 0.1104], ["Be", 0.3238, 0.1614, 0.8979], ["O", 0.1198, 0.5763, 0.7546], ["O", 0.0365, 0.9204, 0.4716], ["Y", 0.0097, 0.5903, 0.3922], ["O", 0.6311, 0.6468, 0.4506], ["O", 0.5222, 0.9177, 0.0157], ["Y", 0.3178, 0.93, 0.0077], ["O", 0.6892, 0.4161, 0.7469], ["Y", 0.9178, 0.3579, 0.5943], ["O", 0.9078, 0.4985, 0.7304], ["O", 0.5279, 0.6738, 0.892], ["O", 0.9974, 0.4869, 0.2228], ["Y", 0.936, 0.8294, 0.611], ["Y", 0.7563, 0.5885, 0.8116], ["Be", 0.4184, 0.9434, 0.312], ["O", 0.089, 0.0011, 0.1642], ["O", 0.6538, 0.1467, 0.4687], ["O", 0.8566, 0.4712, 0.9751], ["Y", 0.4225, 0.2727, 0.085], ["O", 0.6077, 0.8313, 0.2081], ["O", 0.6532, 0.946, 0.8007], ["O", 0.4004, 0.5174, 0.7419], ["O", 0.4112, 0.1909, 0.454], ["Y", 0.6074, 0.7152, 0.0579]]}, "run_times": ["r²SCAN and HSE06 on the channel's crystal in our DFT code (4 atoms): 11 s on 16 vCPUs (Intel Xeon).", "melt, quench and vibrations of the glass with PET-MAD, 6 runs (115 atoms): 3,031 to 3,134 s each on 4 vCPUs (AMD EPYC).", "r²SCAN relaxation of the glass in our DFT code, 6 runs (115 atoms): 94 to 575 s each on 16 vCPUs (AMD EPYC, Intel Xeon).", "levels of the glass in our DFT code, once with HSE06 and twice with dielectric-dependent PBE0, 6 runs (115 atoms): 187 to 398 s each on 16 vCPUs (AMD EPYC, Intel Xeon).", "melt and quench of the insulator on the channel with PET-MAD, 10 runs (292 atoms): 877 to 1,833 s each on 16 vCPUs (AMD EPYC, Intel Xeon).", "r²SCAN relaxation of the stack in our DFT code, 10 runs (382 atoms): 341 to 875 s each on 16 vCPUs (AMD EPYC, Intel Xeon)."]}